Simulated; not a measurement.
{"material": "Sc(0001) on Ga₂O₃(100) (β-gallia structure)", "family": "metal films on ceramics with which they would react", "design": {"metal": "Sc(0001)", "substrate": "Ga2O3(100)"}, "interface": "Sc(0001) on Ga₂O₃(100) (β-gallia structure)", "metal_structure": "hcp", "model": "A clean film on a clean face, at 0 K. It is strained to a common cell with at least six of its atoms to a layer, and never to a smaller one or a multiple of that, even where the two lattices match, so it usually meets the face at many different sites. The work of adhesion is the work to part them, or twice the metal's surface energy if that is less. The contact angle follows from it by the Young–Dupré equation.", "method": "r²SCAN+rVV10 with PAW at 450 eV, in the DFT code. The learned potential PET-MAD searched for the face's reconstruction and the film's placing, and DFT relaxed the lowest that it found, with the ceramic's lower half held and the film's outer layers rigid. There is no dipole correction. Each material's crystal and surface energy, and an insulator's band edges, were calculated once beforehand, and aren't among this design's timed runs.", "check_against_measurements": {"summary": "This method failed its check. On 45 pairs that would react, changes in the work of adhesion were 1.3 J/m² from those of liquid drops, mostly read at second hand, where 0.45 was allowed and predicting none gives 0.94. Under half of the large changes had the right sign. The drops' works were divided by 0.78, for temperature. A real drop lies on the products of its reaction, while this film lies on the unreacted crystal. The angle was not scored, and the height and any barrier are unchecked.", "properties": {}}, "warnings": ["A barrier below about 1 eV may be no barrier at all, since r²SCAN's Fermi level stops near its own conduction edge, which lies up to 0.8 eV below HSE06's."], "caution": "Some of these results are doubtful; see the notes after them.", "work_of_adhesion_J_per_m2": 2.31, "work_to_part_J_per_m2": 2.31, "work_to_part_before_sides_relax_J_per_m2": 3.54, "work_to_part_by_PET_MAD_J_per_m2": 2.04, "given_back_as_sides_relax_J_per_m2": {"film": 0.1, "ceramic": 1.13}, "contact_angle_degrees": 57, "metal_surface_energy_J_per_m2": 1.5, "ceramic_surface_energy_mean_of_both_faces_J_per_m2": 0.88, "first_layer_above_highest_ceramic_atom_angstrom": 1.82, "first_layer_to_nearest_ceramic_atom": {"Sc–O": {"least_angstrom": 2.05, "mean_angstrom": 2.16, "film_atoms": 7, "film_atoms_near_the_least": 7, "near_means_within_angstrom": 0.35}, "Sc–Ga": {"least_angstrom": 2.71, "mean_angstrom": 2.87, "film_atoms": 7, "film_atoms_near_the_least": 7, "near_means_within_angstrom": 0.35}}, "in_the_top_angstrom_of_a_cell_of_the_bare_face": "2 O and 2 Ga", "area_angstrom2": 70.3, "film_principal_strains": [0.055, -0.0024], "angle_as_laid_between_film_shortest_in_plane_bond_and_face_shortest_repeat_degrees": 28.6, "k_mesh": [4, 2, 1], "electron_barrier_with_HSE06_edges_eV": -0.12, "ceramic_HSE06_gap_on_its_mesh_eV": 4.26, "barrier_range_over_the_middle_atoms_eV": 0.77, "barrier_definition": "The bulk's HSE06 conduction edge, lined up on the electrostatic potential at the slab's middle atoms, less the slab's r²SCAN+rVV10 Fermi level. The range is the span of those atoms' line-ups. That span is between single sites of a thin, relaxed slab, and isn't the mean's error. In 173 test designs the innermost atoms alone moved the mean by at most about 0.25 eV.", "bulk_HSE06_and_r2SCAN_edges_seconds_on_16_CPUs": 66, "crystals": ["Ga₂O₃ is indexed in C2/m, with a = 12.210 Å, b = 3.032 Å, c = 5.794 Å, β = 103.8°, as DFT relaxed it."], "structure_relaxed_by_PET_MAD": {"cell_angstrom": [[-6.065, 0.0, 0.0], [-3.032, -11.588, 0.0], [0.0, 0.0, 30.9]], "elements": ["O", "O", "O", "O", "O", "O", "O", "O", "Ga", "Ga", "Ga", "Ga", "Ga", "Ga", "Ga", "Ga", "O", "O", "O", "O", "O", "O", "O", "O", "Ga", "Ga", "Ga", "Ga", "Ga", "Ga", "Ga", "Ga", "O", "O", "O", "O", "O", "O", "O", "O", "O", "O", "O", "O", "O", "O", "O", "O", "Ga", "Ga", "Ga", "Ga", "Ga", "Ga", "Ga", "Ga", "O", "O", "O", "O", "O", "O", "O", "O", "Ga", "Ga", "Ga", "Ga", "Ga", "Ga", "Ga", "Ga", "O", "O", "O", "O", "O", "O", "O", "O", "Sc", "Sc", "Sc", "Sc", "Sc", "Sc", "Sc", "Sc", "Sc", "Sc", "Sc", "Sc", "Sc", "Sc", "Sc", "Sc", "Sc", "Sc", "Sc", "Sc", "Sc", "Sc", "Sc", "Sc", "Sc", "Sc", "Sc", "Sc"], "positions_angstrom": [[-6.066, -0.172, 5.5], [-3.034, -0.172, 5.5], [-6.066, -5.966, 5.5], [-3.034, -5.966, 5.5], [-6.063, -2.681, 5.521], [-3.031, -2.681, 5.521], [-6.063, -8.475, 5.521], [-3.031, -8.475, 5.521], [-4.549, -1.424, 5.765], [-1.517, -1.424, 5.765], [-4.549, -7.218, 5.765], [-7.582, -7.218, 5.765], [-6.063, -4.329, 6.404], [-3.031, -4.329, 6.404], [-6.063, -10.123, 6.404], [-3.031, -10.123, 6.404], [-4.548, -4.338, 7.475], [-1.515, -4.338, 7.475], [-4.548, -10.132, 7.475], [-7.58, -10.132, 7.475], [-4.548, -1.391, 7.658], [-1.515, -1.391, 7.658], [-4.548, -7.186, 7.658], [-7.58, -7.186, 7.658], [-6.064, -1.428, 8.669], [-3.032, -1.428, 8.669], [-6.064, -7.222, 8.669], [-3.032, -7.222, 8.669], [-4.548, -4.239, 9.451], [-1.516, -4.239, 9.451], [-4.548, -10.033, 9.451], [-7.581, -10.033, 9.451], [-6.064, -3.031, 9.529], [-3.032, -3.031, 9.529], [-6.064, -8.825, 9.529], [-3.032, -8.825, 9.529], [-6.064, -5.636, 9.618], [-3.032, -5.636, 9.618], [-6.064, -11.43, 9.618], [-3.032, -11.43, 9.618], [-4.548, -4.464, 11.488], [-1.517, -4.462, 11.497], [-4.548, -10.266, 11.498], [-7.579, -10.261, 11.507], [-4.547, -1.304, 11.614], [-1.516, -1.297, 11.589], [-4.549, -7.104, 11.604], [-7.581, -7.107, 11.574], [-6.061, -0.08, 11.582], [-3.035, -0.079, 11.583], [-6.067, -5.879, 11.566], [-3.032, -5.88, 11.566], [-4.546, -2.911, 12.512], [-1.516, -2.888, 12.491], [-4.547, -8.706, 12.498], [-7.578, -8.685, 12.508], [-6.072, -2.898, 13.608], [-3.024, -2.899, 13.614], [-6.058, -8.712, 13.614], [-3.035, -8.713, 13.608], [-6.066, -5.746, 13.492], [-3.034, -5.748, 13.493], [-6.054, -11.548, 13.538], [-3.036, -11.545, 13.535], [-4.55, -5.938, 14.466], [-1.517, -5.631, 14.473], [-4.544, -11.578, 14.533], [-7.578, -11.58, 14.52], [-6.02, -2.93, 15.562], [-3.079, -2.934, 15.568], [-6.104, -8.655, 15.568], [-2.98, -8.64, 15.56], [-4.546, -1.484, 15.594], [-1.504, -1.4, 15.777], [-4.542, -7.376, 15.628], [-7.582, -7.154, 15.502], [-4.55, -4.428, 15.523], [-1.508, -4.21, 15.661], [-4.547, -10.178, 15.801], [-7.577, -10.099, 15.614], [-7.593, -6.857, 17.564], [-4.561, -4.723, 17.579], [-7.589, -3.366, 17.824], [-7.594, -9.902, 17.713], [-10.618, -8.237, 17.826], [-7.595, -13.261, 17.703], [-10.632, -11.591, 17.46], [-8.679, -8.249, 20.284], [-5.666, -6.564, 20.19], [-8.694, -4.975, 20.2], [-8.742, -11.56, 20.192], [-5.645, -9.934, 20.247], [-5.648, -3.279, 20.285], [-11.709, -13.19, 20.238], [-7.64, -6.599, 22.808], [-4.608, -4.944, 22.808], [-7.64, -3.288, 22.808], [-7.64, -9.91, 22.808], [-10.672, -8.255, 22.808], [-7.64, -13.221, 22.808], [-10.672, -11.566, 22.808], [-8.65, -8.255, 25.4], [-5.618, -6.599, 25.4], [-8.65, -4.944, 25.4], [-8.65, -11.566, 25.4], [-5.618, -9.91, 25.4], [-5.618, -3.288, 25.4], [-11.683, -13.221, 25.4]]}, "structure_relaxed_by_DFT": {"cell_angstrom": [[-6.065, 0.0, 0.0], [-3.032, -11.588, 0.0], [0.0, 0.0, 30.9]], "elements": ["O", "O", "O", "O", "O", "O", "O", "O", "Ga", "Ga", "Ga", "Ga", "Ga", "Ga", "Ga", "Ga", "O", "O", "O", "O", "O", "O", "O", "O", "Ga", "Ga", "Ga", "Ga", "Ga", "Ga", "Ga", "Ga", "O", "O", "O", "O", "O", "O", "O", "O", "O", "O", "O", "O", "O", "O", "O", "O", "Ga", "Ga", "Ga", "Ga", "Ga", "Ga", "Ga", "Ga", "O", "O", "O", "O", "O", "O", "O", "O", "Ga", "Ga", "Ga", "Ga", "Ga", "Ga", "Ga", "Ga", "O", "O", "O", "O", "O", "O", "O", "O", "Sc", "Sc", "Sc", "Sc", "Sc", "Sc", "Sc", "Sc", "Sc", "Sc", "Sc", "Sc", "Sc", "Sc", "Sc", "Sc", "Sc", "Sc", "Sc", "Sc", "Sc", "Sc", "Sc", "Sc", "Sc", "Sc", "Sc", "Sc"], "positions_angstrom": [[-6.066, -0.172, 5.5], [-3.034, -0.172, 5.5], [-6.066, -5.966, 5.5], [-3.034, -5.966, 5.5], [-6.063, -2.681, 5.521], [-3.031, -2.681, 5.521], [-6.063, -8.475, 5.521], [-3.031, -8.475, 5.521], [-4.549, -1.424, 5.765], [-1.517, -1.424, 5.765], [-4.549, -7.218, 5.765], [-7.582, -7.218, 5.765], [-6.063, -4.329, 6.404], [-3.031, -4.329, 6.404], [-6.063, -10.123, 6.404], [-3.031, -10.123, 6.404], [-4.548, -4.338, 7.475], [-1.515, -4.338, 7.475], [-4.548, -10.132, 7.475], [-7.58, -10.132, 7.475], [-4.548, -1.391, 7.658], [-1.515, -1.391, 7.658], [-4.548, -7.186, 7.658], [-7.58, -7.186, 7.658], [-6.064, -1.428, 8.669], [-3.032, -1.428, 8.669], [-6.064, -7.222, 8.669], [-3.032, -7.222, 8.669], [-4.548, -4.239, 9.451], [-1.516, -4.239, 9.451], [-4.548, -10.033, 9.451], [-7.581, -10.033, 9.451], [-6.064, -3.031, 9.529], [-3.032, -3.031, 9.529], [-6.064, -8.825, 9.529], [-3.032, -8.825, 9.529], [-6.064, -5.636, 9.618], [-3.032, -5.636, 9.618], [-6.064, -11.43, 9.618], [-3.032, -11.43, 9.618], [-4.548, -4.46, 11.459], [-1.516, -4.458, 11.468], [-4.55, -10.262, 11.464], [-7.576, -10.26, 11.479], [-4.542, -1.311, 11.587], [-1.516, -1.313, 11.543], [-4.548, -7.117, 11.569], [-7.58, -7.118, 11.535], [-6.064, -0.093, 11.583], [-3.027, -0.088, 11.59], [-6.066, -5.891, 11.564], [-3.03, -5.891, 11.565], [-4.546, -2.912, 12.512], [-1.518, -2.886, 12.492], [-4.549, -8.711, 12.5], [-7.579, -8.685, 12.503], [-6.072, -2.894, 13.582], [-3.023, -2.894, 13.596], [-6.061, -8.715, 13.591], [-3.034, -8.715, 13.579], [-6.063, -5.755, 13.453], [-3.032, -5.734, 13.452], [-6.03, -11.548, 13.511], [-3.05, -11.545, 13.491], [-4.546, -5.951, 14.435], [-1.514, -5.617, 14.442], [-4.532, -11.577, 14.548], [-7.58, -11.58, 14.466], [-6.018, -2.917, 15.55], [-3.106, -2.942, 15.564], [-6.133, -8.645, 15.559], [-2.984, -8.662, 15.548], [-4.562, -1.466, 15.542], [-1.457, -1.378, 15.79], [-4.521, -7.376, 15.587], [-7.603, -7.129, 15.46], [-4.571, -4.457, 15.484], [-1.487, -4.218, 15.628], [-4.496, -10.186, 15.795], [-7.593, -10.119, 15.564], [-7.571, -6.836, 17.497], [-4.548, -4.726, 17.518], [-7.627, -3.36, 17.752], [-7.579, -9.909, 17.668], [-10.657, -8.197, 17.749], [-7.579, -13.24, 17.658], [-10.575, -11.572, 17.477], [-8.735, -8.281, 20.289], [-5.763, -6.559, 20.147], [-8.79, -5.002, 20.155], [-8.809, -11.575, 20.131], [-5.705, -9.923, 20.223], [-5.702, -3.276, 20.292], [-11.773, -13.223, 20.222], [-7.664, -6.606, 22.766], [-4.632, -4.95, 22.766], [-7.664, -3.295, 22.766], [-7.664, -9.917, 22.766], [-10.697, -8.261, 22.766], [-7.664, -13.228, 22.766], [-10.697, -11.572, 22.766], [-8.675, -8.261, 25.358], [-5.643, -6.606, 25.358], [-8.675, -4.95, 25.358], [-8.675, -11.572, 25.358], [-5.643, -9.917, 25.358], [-5.643, -3.295, 25.358], [-11.707, -13.228, 25.358]]}, "notes_on_the_results": {"known_limit": "The work to part is the strained film's, while the metal's surface energy is the unstrained one. The contact angle, the cap on the work of adhesion and any interface energy therefore mix the two, and may be biased where the strain changes the film's area by over 5%, as it does in this cell. The size of that bias wasn't calculated. The size of a negative barrier is unsure. Such a value says only that this method finds no barrier, with r²SCAN+rVV10's Fermi level above even HSE06's bulk conduction edge. Electrons can then enter the ceramic and bend its bands over 1 to 3 nm, so the value depends on the depth at which it's read, which here is the middle of a thin slab. On TiO₂ and titanates, and less so on NaTaO₃ and WO₃, a negative value may come more from the line-up than from bending, as it depends on which atoms place the edge. Which atoms place the edge correctly wasn't established.", "warnings": ["The ceramic's top, from which the height is taken, is at its highest O, and 0.26 Å above the bare face's. Of the atoms in its outer 1 Å, 2 of 8 O have risen by 0.26 to 0.28 Å, 4 of 8 Ga have risen by 0.28 to 0.30 Å and 4 of 8 Ga have sunk by 0.10 to 0.21 Å. The rest have kept their heights within 0.1 Å.", "The ceramic itself would cleave for less than the work of adhesion, at 1.76 J/m².", "By PET-MAD's energies of known phases, these two would react, by 1.35 eV an atom. This is their contact before any new phase has grown."]}, "run_times": ["search of a film's placings with PET-MAD (108 atoms): 56 s on 16 vCPUs (AMD EPYC).", "r²SCAN+rVV10 relaxation of a slab, 5 runs (28 to 108 atoms): 46 to 389 s each on 16 vCPUs (AMD EPYC, Intel Xeon).", "r²SCAN+rVV10 levels of a slab (108 atoms): 93 s on 16 vCPUs (Intel Xeon)."]}